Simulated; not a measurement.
{"formula": "Sc2O2S", "space_group": "P6_3/mmc", "property": "dielectric response", "method": {"name": "r²SCAN perturbation theory, at 0 K", "program": "dft", "known_error": "In our tests against measurements, in r²SCAN, electronic permittivities over 5, in transition metals' compounds, were typically 16% too high (12 crystals), and static ones under 20 in those compounds were 13% off (10, mostly measured at room temperature)."}, "notes": ["The indices and the reflectance, at normal incidence, hold well below the gap and above the vibrations, and the polarisability is by Clausius and Mossotti's relation. A single permittivity is a mean over directions, and the single index and the reflectance follow from the mean electronic permittivity. The principal indices are listed lowest first, and the birefringence is their spread.", "Tensors have x along a and y in the plane of a and b, and a Born tensor is that of the atom at its site's listed position, with a row for each direction of the field.", "The listed frequencies are harmonic, at Γ and transverse, with each degenerate set given once. Stability away from Γ wasn't calculated.", "The remaining notes are on the crystal's structure and ground state.", "The gap in r²SCAN is typically 20 to 30% too narrow, by our tests."], "structure": {"cell": {"a": 3.528, "c": 12.544}, "sites": [["Sc", "4f", "1/3", "2/3", 0.1066], ["O", "4f", "1/3", "2/3", 0.5652], ["S", "2b", 0, 0, 0.25]], "relaxed_in": "r²SCAN", "starting_structure": "a measured one from the Crystallography Open Database"}, "values": {"static_permittivity": 16.7, "electronic_permittivity": 5.81, "ionic_permittivity": 10.9, "refractive_index": 2.41, "principal_refractive_indices": [2.41, 2.41, 2.41], "birefringence": 0.001, "reflectance_below_the_gap": 0.171, "electronic_polarisability_Å3_per_formula_unit": 9.94, "static_permittivity_tensor": [[15.2, 0, 0], [0, 15.2, 0], [0, 0, 19.6]], "electronic_permittivity_tensor": [[5.81, 0, 0], [0, 5.81, 0], [0, 0, 5.81]], "born_charges_e": [{"site": "Sc", "mean": 3.84, "tensor": [[3.76, 0, 0], [0, 3.76, 0], [0, 0, 4.02]]}, {"site": "O", "mean": -2.75, "tensor": [[-2.72, 0, 0], [0, -2.72, 0], [0, 0, -2.81]]}, {"site": "S", "mean": -2.19, "tensor": [[-2.08, 0, 0], [0, -2.08, 0], [0, 0, -2.41]]}], "infrared_active_frequencies_cm-1": [239, 274, 418, 461], "permittivity_that_each_adds": [2.36, 3.76, 3.91, 0.83], "other_optical_frequencies_cm-1": [99, 150, 192, 197, 224, 248, 347, 410, 419, 479, 480, 518, 521, 623], "highest_polar_longitudinal_frequency_cm-1": 620}, "ground_state": {"method": "r²SCAN", "program": "dft", "energy_above_hull_meV_per_atom": 0, "magnetic_order": "none"}, "notes_on_the_results": {"notes": ["Of the 10.9 that the ions add to the mean permittivity, 3.91 comes from the vibration at 418 cm⁻¹ (kinetic energy 77% O and 22% Sc), 3.76 from that at 274 cm⁻¹ (58% S and 36% Sc) and 2.36 from that at 239 cm⁻¹ (78% S and 19% Sc). The polar vibrations' mean frequency, weighted by what each adds and taken over inverse squares, is 304 cm⁻¹.", "The lowest optical vibration's kinetic energy is 77% Sc and 23% O, and the highest one's 70% O and 30% Sc.", "The structure's symmetry forbids piezoelectricity."]}, "run_times": {"this_property": ["r²SCAN DFPT Γ-point phonons, permittivity and Born charges with their ground state (10 atoms, 98 k-points, 128-point k-mesh for the field's response in a reduced basis): 39 s on 16 vCPUs (AMD EPYC)."]}}